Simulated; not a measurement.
{"formula": "MnFe6Ga6", "space_group": "Immm", "property": "dilute substitutional solute", "of": {"solute": "Pt"}, "method": {"name": "r²SCAN supercell, relaxed in a fixed cell and corrected for its strain", "program": "dft", "known_error": "In pure non-magnetic metals, plain r²SCAN missed 22 measured heats of solution by 0.13 eV on average and up to 0.5, 32 changes of volume by 0.6 Å³ and up to 3.8, with transition metals' the worst, and 18 bindings with a vacancy by 0.07 eV and up to 0.2, and all three heats at saturation were 0.3 to 0.7 eV too high; no compound was checked; no magnet was checked in this functional."}, "notes": ["One atom of Pt took the place of one of Fe or Mn or Ga in a ferromagnetic supercell of 52 atoms that repeats every 9.8 Å, and the atoms were relaxed in the fixed cell. Each of six unlike sites was calculated.", "An element's sites are numbered in the order in which the structure lists them.", "The remaining notes are on the crystal's structure and ground state.", "r²SCAN can give a metal moments that are too large, or that the real one lacks, and can choose the wrong order."], "structure": {"cell": {"a": 4.951, "b": 8.422, "c": 8.55}, "sites": [["Mn", "2a", 0, 0, 0], ["Fe", "4h", 0, 0.2536, 0.5], ["Fe", "8k", 0.25, 0.25, 0.25], ["Ga", "4g", 0, 0.3086, 0], ["Ga", "4i", 0, 0, 0.3364], ["Ga", "4j", 0.5, 0, 0.1699]], "relaxed_in": "r²SCAN", "starting_structure": "a calculated one from the Alexandria database"}, "values": {"replaces": "Fe", "site": ["Fe", "4h", 0, 0.2536, 0.5], "heat_of_solution_from_its_element_eV": -0.68, "chemical_potential_of_the_replaced_atom_for_that_heat_from_its_element_eV": -0.17, "heat_of_solution_at_saturation_eV": 0.98, "change_of_volume_Å3_per_solute_atom": 8.5, "solute_moment_μB": 0.2}, "ground_state": {"method": "r²SCAN", "program": "dft", "energy_above_hull_meV_per_atom": 0, "magnetic_order": "ferromagnetic"}, "notes_on_the_results": {"notes": ["Its heat of solution on Fe1 is −0.68 eV, counted from fcc Pt (space group Fm-3m), so dissolving it gives off heat. That is for the growth of the host that favours the solute most, with a chemical potential, counted from the element at 0 K, of −0.17 eV for Fe, in equilibrium with solid MnGa from the Materials Project and solid FeGa₃ from the Materials Project. The heat would be −0.68 eV on Fe2, −0.43 eV on Mn, −0.02 eV on Ga1, 0.04 eV on Ga3 and 0.17 eV on Ga2, in the growth that favours each. So those differences needn't be site preferences. The Pt prefers the site of Fe1 to that of Mn by 0.37 eV where the host is grown poorest in Fe, the site of Fe1 to that of Mn by 0.21 eV where it is poorest in Mn, and the site of Fe1 to that of Mn by 0.38 eV where it is poorest in Ga. At saturation the heat on Fe1 is 0.98 eV, with chemical potentials, counted from the elements at 0 K, of −1.61 eV for Pt and −0.12 eV for Fe, in equilibrium with solid Fe₃Ga from the Materials Project, solid MnGa from the Materials Project and solid PtGa₂ from the Materials Project. The higher the heat at saturation, the less dissolves.", "With the Pt on Fe1, relaxing moves the nearest atoms: 4 Fe by 0.08 Å outwards; 6 Ga by 0.05 Å outwards on average. The Pt ends 0.03 Å off the site, and as nearest neighbours has 4 Fe at 2.55 Å and 6 Ga at 2.56 to 2.61 Å. By the cell's stress and the host's bulk modulus, each atom of Pt would swell the crystal by 8.5 Å³, or 62% of a mean atom's volume. For the fixed cell's strain, 0.03 eV has been taken off its energy there. For a large misfit, larger cells changed the heats by up to 0.2 eV in our three tests, and may change them by more. The Pt has a moment of 0.19 μB, along the host's. It changes the crystal's net moment by −1.23 μB.", "On Fe2 the Pt would change the volume by +8.8 Å³, has a moment of 0.19 μB along the host's, and has 6 Ga at 2.54 to 2.61 Å and 4 Fe at 2.56 Å. On Mn it would change the volume by +2.2 Å³, has a moment of 0.18 μB along the host's, and has 8 Ga at 2.59 to 2.86 Å. On Ga1 it would change the volume by +1.5 Å³, has a moment of 0.32 μB along the host's, and has 7 Ga at 2.56 to 3.05 Å, 6 Fe at 2.67 Å and 1 Mn at 2.75 Å. On Ga3 it would change the volume by +3.2 Å³, has a moment of 0.27 μB along the host's, and has 6 Fe at 2.54 to 2.77 Å, 5 Ga at 2.67 to 3.33 Å and 2 Mn at 2.87 Å.", "No site between the atoms was calculated. Each cell was relaxed again after the Pt had been pushed 0.3 Å off its place, so that no symmetry could hold it. That lowered the cell's energy by 0.07 eV for the lone Pt on Ga2, and the results above are for that form. A lower form may still have been missed. Zero-point motion and the entropy of vibrations are left out."]}, "run_times": {"this_property": ["Choice of a supercell: 2 s on 16 vCPUs (AMD EPYC).", "r²SCAN single point (13 atoms, 864 k-points, spin-polarised): 62 s on 4 vCPUs (AMD EPYC 9R45).", "r²SCAN single point, 23 runs (spin-polarised): from 19 s (52 atoms, 3×3×3 k-mesh) to 9.8 min (52 atoms, 6×6×6 k-mesh) on 16 vCPUs, summing to 59 min.", "r²SCAN relaxation in a fixed cell, 19 runs (52 atoms, 3×3×3 k-mesh, spin-polarised): from 49 s (4 steps) to 9.1 min (6 steps) on 16 vCPUs, summing to 53 min.", "Together these used 30 vCPU-hours.", "Its runs, timed or not, include those on the perfect crystal, but not any shared ones behind its elements' energies and its competing phases."]}}